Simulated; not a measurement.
{"material": "amorphous SiO₂/largely crystalline HfO₂ with an oxide layer of 75% Pb and 25% Sc", "family": "dipole layers between amorphous silica and largely crystalline hafnia", "design": {"dopant": "Sc", "codopant": "Pb", "share": 75}, "added_cations_1e14_per_cm2": {"Pb": 5.44, "Sc": 1.81}, "method": "Learned potentials made this structure. NEP89 quenched the two films, and PET-MAD relaxed them, and then, with every mass set to 25 u, melted the middle of the stack at 5000 K, held it at 3200 K for 4.5 ps, cooled it to 1400 K in 9 ps and then to 100 K, and relaxed it. r²SCAN at 500 eV (PAW, Γ point, dipole correction) then relaxed it for up to 12 steps, towards 0.12 eV/Å. Atoms tagged 0 stayed where the potentials put them, and those tagged 2 moved as one body. The undoped stacks' and crystalline oxides' values were calculated beforehand in the DFT code, with the same PAW files. A threshold shift is the vacuum step of a blank, which is the same stack with a layer of HfO₂, less this stack's.", "check_against_measurements": "This method missed its check: for six elements, differences between mean shifts were 0.32 V off, where 0.25 was allowed and predicting no change gives 0.44. That supports a large change's direction, and not its size. The other quantities are unchecked. No measured shift was compared for Pb. Measured with Sc alone, in other stacks: −0.05 V for a whole film of its oxide, with fixed charge taken out (Adachi et al., ECS Transactions 11(4), 157, 2007).", "limits": "There is no silicon channel, gate metal or fixed charge, and the layer was put at the interface by hand. The potentials have no explicit long-range electrostatics. PET-MAD's energies favour large dipoles more than r²SCAN's do, so it probably exaggerates differences between layers. The slab's free faces can set its gap. The melt's height is fixed by an assumed volume for each oxide, which the added thickness mostly repeats.", "note": "This is one small glass. Its step scatters from glass to glass by 0.6 to 1.2 V, depending on the layer, so only the mean of many is a prediction. A state's shares are as the DFT code divides it among the atoms, and another division would give other shares.", "zero_of_the_shifts": "The blank only adds HfO₂ to HfO₂, which should shift nothing, yet its vacuum step lies 0.26 ± 0.05 V from that of the stack with no layer, for an unknown cause. So the zero of these shifts is unsure by about that much, and those from the blank were mostly more negative than the measured ones.", "threshold_shift_of_all_cells_V": {"mean": -0.781, "standard_error": 0.069, "cells": 127, "mean_from_the_stack_with_no_layer": -0.507}, "r2SCAN": {"vacuum_step_hafnia_less_silica_eV": -0.927, "slab_gap_eV": 3.542, "highest_filled_state_shares": {"Si": 0.01, "O": 0.72, "Hf": 0.02, "Pb": 0.25, "Sc": 0.0}, "lowest_empty_state_shares": {"Si": 0.04, "O": 0.43, "Hf": 0.0, "Pb": 0.51, "Sc": 0.02}, "threshold_shift_V": -1.005, "largest_force_left_eV_per_angstrom": 0.1, "dopants": {"Pb": {"effective_coordination_number": 3.14, "oxygen_bond_angstrom": 2.327, "share_of_its_oxygens_on_Si": 0.53, "share_of_its_oxygens_on_Hf": 0.53}, "Sc": {"effective_coordination_number": 4.81, "oxygen_bond_angstrom": 2.048, "share_of_its_oxygens_on_Si": 0.4, "share_of_its_oxygens_on_Hf": 0.6}}, "Si_O_Si_bridges": 43, "oxygens_on_one_Si": 10, "O_O_bonds": 0}, "structure_from_the_learned_potentials": {"cell_angstrom": [10.5, 10.5, 29.0], "elements": "Si O O O O Si Si O O O Si O Si O O Si Si O Si Si O O O O O O O Si O O Si O O O O O O O Si O Si Si O O Si O Si O O O O Si O O O O Si O O O Si O O Si O O Si O O Si Si Si O Hf Hf O O O O O O O O Hf O Hf O O O O O Hf O Hf O Hf O O O O O Hf Hf O O Hf Hf O O O O O Hf Hf O O O O Hf Hf O O O O Hf Hf O O O O Hf Hf O O Hf Hf O Hf Hf O O O Hf O O O O O Pb Pb O O O Pb Pb Pb O Pb Sc Sc O", "tags": "00000101101101110010101010110010110000110110010101101101111000011010010022122212111111222121212112212111221211122211112212211211122222211221221111111111111111111", "positions_angstrom": [[2.89, 8.423, 5.581], [7.888, 6.806, 5.929], [8.286, 2.009, 6.908], [9.665, 8.575, 5.433], [4.387, 8.602, 5.006], [9.979, 3.648, 14.593], [6.776, 9.222, 8.463], [2.243, 3.126, 10.912], [8.123, 5.998, 13.383], [8.072, 8.752, 7.599], [1.961, 7.907, 13.469], [0.02, 6.193, 10.214], [1.938, 3.24, 6.648], [7.282, 0.164, 8.969], [6.862, 3.759, 12.817], [9.43, 5.1, 9.649], [1.843, 8.073, 8.122], [3.144, 2.26, 6.169], [7.736, 7.55, 13.26], [1.388, 6.0, 6.123], [5.93, 2.004, 10.315], [4.971, 0.527, 5.416], [0.405, 1.139, 11.002], [1.742, 9.541, 5.224], [8.329, 5.003, 10.858], [8.966, 5.626, 8.118], [8.962, 8.574, 13.524], [8.156, 4.62, 12.464], [0.643, 9.047, 7.581], [0.4, 2.81, 6.344], [10.059, 1.996, 9.884], [2.182, 4.626, 5.885], [4.949, 8.753, 11.981], [9.495, 3.815, 13.026], [7.006, 9.18, 5.171], [5.868, 2.868, 5.86], [1.496, 6.551, 7.654], [10.315, 5.756, 5.825], [4.926, 8.682, 13.628], [6.114, 8.417, 9.659], [8.16, 8.385, 6.004], [7.181, 0.997, 10.33], [8.55, 1.786, 10.493], [10.125, 0.452, 5.953], [8.85, 5.644, 6.494], [2.571, 5.525, 10.007], [0.329, 9.528, 6.043], [1.864, 8.041, 9.747], [4.987, 1.571, 7.92], [8.919, 2.802, 15.544], [4.884, 10.135, 14.243], [9.874, 1.693, 6.925], [10.109, 3.61, 9.599], [6.971, 10.338, 11.461], [2.157, 7.042, 5.146], [7.435, 7.779, 11.673], [6.333, 8.836, 11.198], [4.288, 3.787, 9.35], [6.313, 7.861, 14.037], [5.635, 9.435, 7.336], [4.702, 1.822, 6.327], [6.578, 3.609, 8.222], [3.113, 8.473, 7.198], [1.551, 6.612, 10.557], [1.234, 9.358, 13.132], [1.97, 3.516, 8.233], [2.708, 3.939, 9.641], [10.328, 1.296, 8.41], [8.047, 4.34, 6.03], [5.421, 2.752, 8.967], [7.188, 3.207, 6.752], [5.518, 9.542, 5.722], [3.508, 2.121, 22.167], [0.007, 0.65, 23.56], [1.625, 9.414, 18.236], [7.003, 2.12, 22.171], [5.252, 4.608, 23.936], [5.258, 7.049, 23.987], [1.831, 0.527, 19.476], [5.259, 9.857, 23.933], [9.31, 7.967, 16.363], [5.274, 7.768, 20.268], [7.164, 7.74, 18.354], [3.53, 1.605, 20.038], [5.062, 0.384, 19.691], [0.125, 7.036, 19.616], [0.004, 4.648, 21.979], [0.002, 7.372, 22.174], [0.012, 9.899, 21.975], [9.14, 0.05, 15.831], [1.76, 9.854, 23.93], [5.71, 9.252, 18.652], [3.505, 4.649, 21.981], [3.28, 7.111, 19.616], [0.005, 2.123, 22.173], [7.036, 6.651, 20.05], [9.612, 0.812, 18.228], [3.506, 7.369, 22.177], [8.753, 4.608, 23.935], [8.806, 7.337, 20.47], [7.01, 7.368, 22.168], [10.369, 1.547, 16.451], [8.523, 9.541, 17.569], [4.015, 5.359, 18.929], [1.76, 1.796, 23.983], [3.508, 0.65, 23.558], [5.484, 3.925, 18.348], [8.751, 7.052, 23.994], [7.511, 10.162, 19.33], [8.775, 2.463, 20.34], [7.023, 5.01, 19.038], [3.512, 9.894, 21.976], [7.006, 5.902, 23.563], [8.754, 3.238, 22.462], [5.28, 2.862, 20.392], [10.222, 8.854, 18.691], [1.175, 7.469, 14.812], [1.788, 2.94, 20.347], [7.004, 0.652, 23.562], [8.755, 8.488, 22.459], [6.651, 2.29, 18.179], [1.753, 4.604, 23.935], [8.759, 9.861, 23.927], [3.717, 8.815, 18.395], [2.159, 4.244, 18.591], [1.755, 8.485, 22.459], [2.229, 4.858, 16.718], [1.766, 7.376, 17.965], [1.193, 10.361, 16.491], [5.253, 1.801, 23.989], [5.254, 3.24, 22.461], [5.258, 8.486, 22.46], [1.749, 7.046, 23.989], [7.006, 9.898, 21.978], [0.001, 5.9, 23.565], [6.972, 1.515, 19.903], [1.753, 8.318, 20.326], [1.756, 3.238, 22.459], [3.502, 5.9, 23.566], [1.702, 5.73, 19.933], [8.753, 1.801, 23.989], [7.007, 4.646, 21.98], [0.091, 1.824, 19.704], [6.472, 9.854, 16.938], [0.738, 2.568, 14.686], [10.176, 5.077, 15.284], [0.597, 2.844, 18.03], [3.539, 7.856, 13.88], [4.414, 0.625, 16.127], [10.22, 9.374, 11.428], [3.603, 2.753, 18.382], [5.587, 4.657, 16.558], [4.872, 2.388, 14.923], [6.93, 1.936, 14.102], [8.108, 5.834, 16.771], [4.104, 4.498, 15.032], [1.698, 6.973, 12.132], [2.031, 1.75, 12.551], [10.237, 9.03, 15.02], [0.806, 6.232, 16.455], [10.071, 5.842, 18.112]]}, "structure_after_r2SCAN": {"cell_angstrom": [10.5, 10.5, 29.0], "elements": "Si O O O O Si Si O O O Si O Si O O Si Si O Si Si O O O O O O O Si O O Si O O O O O O O Si O Si Si O O Si O Si O O O O Si O O O O Si O O O Si O O Si O O Si O O Si Si Si O Hf Hf O O O O O O O O Hf O Hf O O O O O Hf O Hf O Hf O O O O O Hf Hf O O Hf Hf O O O O O Hf Hf O O O O Hf Hf O O O O Hf Hf O O O O Hf Hf O O Hf Hf O Hf Hf O O O Hf O O O O O Pb Pb O O O Pb Pb Pb O Pb Sc Sc O", "tags": "00000101101101110010101010110010110000110110010101101101111000011010010022122212111111222121212112212111221211122211112212211211122222211221221111111111111111111", "positions_angstrom": [[2.89, 8.423, 5.581], [7.888, 6.806, 5.929], [8.286, 2.009, 6.908], [9.665, 8.575, 5.433], [4.387, 8.602, 5.006], [10.004, 3.63, 14.413], [6.776, 9.222, 8.463], [2.268, 3.038, 10.878], [8.146, 6.023, 13.315], [8.072, 8.752, 7.599], [2.003, 7.928, 13.382], [-0.0, 6.205, 10.21], [1.938, 3.24, 6.648], [7.281, 0.165, 8.954], [6.815, 3.818, 12.772], [9.418, 5.105, 9.639], [1.843, 8.073, 8.122], [3.144, 2.26, 6.169], [7.763, 7.575, 13.171], [1.388, 6.0, 6.123], [5.925, 1.999, 10.311], [4.971, 0.527, 5.416], [0.386, 1.128, 10.996], [1.742, 9.541, 5.224], [8.27, 5.025, 10.79], [8.966, 5.626, 8.118], [9.0, 8.605, 13.365], [8.122, 4.644, 12.392], [0.643, 9.047, 7.581], [0.4, 2.81, 6.344], [10.055, 2.002, 9.888], [2.182, 4.626, 5.885], [4.93, 8.724, 11.916], [9.462, 3.8, 12.873], [7.006, 9.18, 5.171], [5.868, 2.868, 5.86], [1.496, 6.551, 7.654], [10.315, 5.756, 5.825], [4.938, 8.696, 13.562], [6.09, 8.404, 9.621], [8.16, 8.385, 6.004], [7.176, 0.991, 10.318], [8.535, 1.798, 10.473], [10.125, 0.452, 5.953], [8.85, 5.644, 6.494], [2.542, 5.482, 10.013], [0.329, 9.528, 6.043], [1.868, 8.023, 9.741], [4.987, 1.571, 7.92], [8.947, 2.823, 15.396], [4.851, 10.173, 14.11], [9.874, 1.693, 6.925], [10.115, 3.62, 9.612], [6.952, 10.322, 11.432], [2.157, 7.042, 5.146], [7.43, 7.762, 11.591], [6.319, 8.82, 11.153], [4.292, 3.796, 9.332], [6.349, 7.912, 13.959], [5.635, 9.435, 7.336], [4.702, 1.822, 6.327], [6.578, 3.609, 8.222], [3.113, 8.473, 7.198], [1.541, 6.589, 10.54], [1.299, 9.37, 12.987], [1.97, 3.516, 8.233], [2.71, 3.906, 9.641], [10.328, 1.296, 8.41], [8.047, 4.34, 6.03], [5.422, 2.754, 8.969], [7.188, 3.207, 6.752], [5.518, 9.542, 5.722], [3.519, 2.117, 21.92], [0.018, 0.647, 23.313], [1.639, 9.403, 18.026], [7.014, 2.116, 21.924], [5.264, 4.604, 23.689], [5.27, 7.045, 23.74], [1.855, 0.53, 19.244], [5.27, 9.854, 23.686], [9.266, 7.975, 16.15], [5.283, 7.749, 20.03], [7.187, 7.748, 18.152], [3.549, 1.607, 19.807], [5.077, 0.384, 19.493], [0.139, 7.01, 19.389], [0.016, 4.644, 21.732], [0.013, 7.368, 21.927], [0.024, 9.896, 21.728], [9.122, 0.07, 15.66], [1.771, 9.851, 23.684], [5.713, 9.243, 18.458], [3.516, 4.645, 21.734], [3.291, 7.1, 19.38], [0.017, 2.119, 21.926], [7.043, 6.625, 19.818], [9.66, 0.775, 18.055], [3.517, 7.366, 21.93], [8.765, 4.604, 23.688], [8.815, 7.273, 20.233], [7.021, 7.364, 21.921], [10.37, 1.541, 16.281], [8.513, 9.53, 17.377], [4.034, 5.349, 18.699], [1.771, 1.792, 23.736], [3.52, 0.646, 23.311], [5.494, 3.938, 18.081], [8.763, 7.048, 23.747], [7.508, 10.179, 19.109], [8.78, 2.472, 20.098], [7.037, 4.997, 18.786], [3.523, 9.89, 21.729], [7.017, 5.898, 23.316], [8.765, 3.234, 22.215], [5.287, 2.879, 20.144], [10.24, 8.81, 18.453], [1.189, 7.519, 14.706], [1.815, 2.937, 20.113], [7.016, 0.649, 23.315], [8.766, 8.484, 22.212], [6.633, 2.275, 17.923], [1.764, 4.6, 23.688], [8.771, 9.857, 23.68], [3.718, 8.831, 18.179], [2.191, 4.225, 18.366], [1.766, 8.482, 22.212], [2.278, 4.821, 16.487], [1.806, 7.356, 17.744], [1.182, 10.346, 16.271], [5.265, 1.797, 23.742], [5.266, 3.236, 22.214], [5.27, 8.482, 22.213], [1.761, 7.043, 23.742], [7.017, 9.894, 21.731], [0.012, 5.896, 23.318], [6.97, 1.539, 19.662], [1.759, 8.304, 20.084], [1.768, 3.234, 22.212], [3.514, 5.896, 23.32], [1.728, 5.714, 19.7], [8.765, 1.797, 23.742], [7.018, 4.642, 21.733], [0.108, 1.823, 19.494], [6.449, 9.841, 16.73], [0.743, 2.527, 14.484], [10.248, 5.064, 15.062], [0.605, 2.841, 17.819], [3.568, 7.85, 13.836], [4.441, 0.65, 16.026], [10.225, 9.373, 11.322], [3.627, 2.742, 18.139], [5.594, 4.72, 16.314], [4.897, 2.396, 14.79], [6.924, 1.94, 13.976], [8.157, 5.82, 16.541], [4.141, 4.51, 14.775], [1.727, 6.936, 12.106], [2.075, 1.655, 12.527], [10.262, 9.065, 14.886], [0.87, 6.206, 16.254], [10.107, 5.824, 17.876]]}, "run_times": ["melt and quench of 2 cells with the learned potential PET-MAD, 64 runs (161 atoms): 2,574 to 8,389 s each on 4 vCPUs (AMD EPYC, Intel Xeon).", "r²SCAN relaxation, 128 runs (161 atoms): 114 to 1,259 s each on 16 vCPUs (AMD EPYC, Intel Xeon).", "HSE06 single point, 4 runs (161 atoms): 429 to 962 s each on 16 vCPUs (AMD EPYC, Intel Xeon)."]}